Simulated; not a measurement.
{"formula": "Rb2VSe3", "space_group": "C2/m", "property": "orbital make-up of the electronic states", "method": {"name": "r²SCAN+rVV10, with Löwdin's projections of the states", "program": "our DFT code", "known_error": "In our tests on 61 crystals, our DFT code and VASP agreed within 0.05 eV on a centre and 1 point on a share nine times in ten, but another choice of orbitals often changes a share by 10 to 60% of itself, and typically moves a centre by 0.1 eV, or by 0.3 for an early metal's d and 0.7 for a metal's p."}, "notes": ["Our DFT code projects the states on free atoms' orbitals, made orthogonal by Löwdin's method, and our own script averages over energy, so counts and shares are approximate.", "A shell's centre is the mean energy of the middle 80% of its filled states, over all its element's atoms, and its marks are the means around their 10% and 90% points. Its count includes its share of the bonds, so a formally empty shell has one too.", "Energies are from the valence-band top, and states are counted down to −17 eV. A shell may have gaps between its marks, so its centre is a mean and needn't be a level. Weight in a distant band can pull a mark far out, and the centre too.", "The shares of the highest filled and the lowest empty state are means over any states that are degenerate with them. Those within 0.3 eV can differ, since a flatter band nearby can outweigh that state.", "The rest of the states lies in shells that aren't named, such as most elements' outer s, or in no orbital, as between the atoms. Most metals' empty p shells aren't projected on, so their neighbours' counts and shares take in part of that weight.", "These states are calculated without spin–orbit coupling, which would split Rb 4p and Se 4p.", "The remaining notes are on the crystal's structure and ground state.", "Without a U, the gap in r²SCAN+rVV10 of a compound with moments on an open d shell can be several times too narrow.", "r²SCAN+rVV10 can choose the wrong magnetic order, or give one to a crystal that really has none."], "structure": {"cell": {"a": 13.583, "b": 7.178, "c": 9.855, "beta": 124.56}, "sites": [["Rb", "4i", 0.0867, 0, 0.362], ["Rb", "4i", 0.2961, 0, 0.1809], ["V", "4i", 0.392, 0, 0.8319], ["Se", "4g", 0, 0.2411, 0], ["Se", "4i", 0.204, 0, 0.774], ["Se", "4i", 0.3943, 0, 0.6031]], "relaxed_in": "r²SCAN+rVV10", "starting_structure": "a calculated one from the Open Quantum Materials Database"}, "values": {"filled_shells": {"Rb 4p": {"electrons_per_atom": 6.0, "centre_eV": -11.11, "lower_mark_eV": -11.4, "upper_mark_eV": -10.9}, "V 3d": {"electrons_per_atom": 3.8, "centre_eV": -2.22, "lower_mark_eV": -4.6, "upper_mark_eV": -0.1}, "Se 4p": {"electrons_per_atom": 4.8, "centre_eV": -2.37, "lower_mark_eV": -3.6, "upper_mark_eV": -1.2}}, "shares_within_0.3_eV_of_the_valence_band_top_percent": {"V 3d": 80, "Se 4p": 14, "the rest": 6}, "shares_within_0.3_eV_of_the_conduction_band_bottom_percent": {"V 3d": 72, "Se 4p": 23, "the rest": 5}, "shares_of_the_highest_filled_state_percent": {"V 3d": 80, "Se 4p": 14, "the rest": 6}, "shares_of_the_lowest_empty_state_percent": {"V 3d": 73, "Se 4p": 21, "the rest": 6}}, "ground_state": {"method": "r²SCAN+rVV10", "program": "our DFT code", "energy_above_hull_meV_per_atom": 12, "magnetic_order": "antiferromagnetic"}, "notes_on_the_results": {"notes": ["The highest energy at which Rb 4p holds most of the states is −10.81 eV, and the next band begins 6.40 eV above that.", "The remaining notes are on the crystal's structure and ground state.", "The crystal's relaxation began in space group P-1 with 12 atoms in the primitive cell, and ended within 0.03 Å of the higher symmetry of space group C2/m."]}, "run_times": {"this_property": ["Our DFT code, r²SCAN+rVV10 single point with density of states (24 atoms, 48 k-points, 280-point k-mesh for the density of states, spin-polarised): 10 min on 16 vCPUs (Intel Xeon)."]}}